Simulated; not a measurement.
{"formula": "Ag2Cr3SbS8", "space_group": "R-3m", "property": "dielectric response", "method": {"name": "PBEsol+U (U = 2.8 eV on Cr) perturbation theory, at 0 K", "program": "dft", "known_error": "In our tests of PBEsol on magnetic insulators, nearly all with a U, the electronic permittivity was typically 17% above the measured one (17 crystals, whose mean errors ran from 5 to 40%), and the static one typically 15% off, mostly too high, and at worst by about 43% (19, many measured at room temperature)."}, "notes": ["The values leave out spin–orbit coupling.", "The remaining notes are on the crystal's structure and ground state.", "r²SCAN can choose the wrong magnetic order, or give one to a crystal that really has none."], "caution": "The crystal's structure or ground state is in some doubt; see the notes after the results.", "values": {"static_permittivity": null, "electronic_permittivity": null, "ionic_permittivity": null, "refractive_index": null, "principal_refractive_indices": null, "birefringence": null, "reflectance_below_the_gap": null, "electronic_polarisability_Å3_per_formula_unit": null, "static_permittivity_tensor": null, "electronic_permittivity_tensor": null, "born_charges_e": null, "infrared_active_frequencies_cm-1": null, "permittivity_that_each_adds": null, "other_optical_frequencies_cm-1": null, "highest_polar_longitudinal_frequency_cm-1": null}, "structure": {"cell": {"a": 7.252, "c": 18.098}, "sites": [["Ag", "6c", 0, 0, 0.3672], ["Cr", "9d", 0.5, 0, 0.5], ["Sb", "3a", 0, 0, 0], ["S", "6c", 0, 0, 0.2333], ["S", "18h", 0.1538, 0.8462, 0.0916]], "relaxed_in": "r²SCAN", "starting_structure": "a guess, made by putting other elements into another crystal's structure, and relaxing or resizing it with learned potentials"}, "ground_state": {"method": "r²SCAN", "program": "dft", "energy_above_hull_meV_per_atom": 0, "magnetic_order": "antiferromagnetic"}, "notes_on_the_results": {"notes": ["No permittivity is given. In r²SCAN the gap is under 0.3 eV, so the crystal was relaxed again in PBEsol+U, with a U of 2.8 eV on Cr. These results are for that crystal, and the structure that is given is the one from which it began. The new cell is 1.9% smaller. In PBEsol+U the crystal has no gap, so it screens a steady field completely.", "The remaining notes are on the crystal's structure and ground state.", "The ground state's band edges weren't searched for again with spin–orbit coupling, so its gap with that may be too wide.", "Calculated moments can open a gap as narrow as this crystal's in one that is really a metal, as r²SCAN's do in TaSe₂, though a real gap may also be wider."]}, "run_times": {"this_property": ["r²SCAN+U single point, 6 runs (28 atoms, 25 k-points, spin-polarised): 21 to 80 s each on 4 vCPUs, summing to 4.1 min.", "r²SCAN+U single point (28 atoms, 196 k-points, spin-polarised): 43 s on 16 vCPUs (Intel Xeon).", "r²SCAN+U search for the lowest filling of the orbitals (28 atoms, 4 k-points, spin-polarised, light settings): 28 s on 4 vCPUs (AMD EPYC).", "r²SCAN+U relaxation (28 atoms, 75 k-points, spin-polarised, 5 steps): 24 s on 16 vCPUs (Intel Xeon).", "PBEsol+U single point, 6 runs (28 atoms, 25 k-points, spin-polarised): 10 to 29 s each on 4 vCPUs, summing to 1.9 min.", "PBEsol+U single point (28 atoms, 196 k-points, spin-polarised): 23 s on 16 vCPUs (Intel Xeon).", "PBEsol+U search for the lowest filling of the orbitals (28 atoms, 4 k-points, spin-polarised, light settings): 8 s on 4 vCPUs (AMD EPYC).", "PBEsol+U relaxation (28 atoms, 75 k-points, spin-polarised, 6 steps): 37 s on 16 vCPUs (Intel Xeon).", "PBEsol+U single point with band energies, 3 runs (28 atoms, 196 k-points, spin-polarised): from 30 s (bands at 7 k-points) to 40 s (bands at 68 k-points) on 16 vCPUs (Intel Xeon), summing to 1.7 min.", "Together these used 88 vCPU-minutes."]}}